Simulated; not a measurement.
{"formula": "Rb2MnGeS4", "space_group": "Fddd", "property": "refractive index and optical absorption", "method": {"name": "r²SCAN+rVV10 by independent particles, moved to HSE06's gap, without excitons, local fields, phonons or spin–orbit coupling", "program": "dft", "known_error": "We have no test on magnets, and in our tests on 54 other crystals with direct gaps over 1.2 eV, it missed the refractive index measured below the gap by 3% on average."}, "notes": ["In a magnet one shift for all transitions is crude, and those within an ion's own shell, which colour many such crystals, are missing.", "The onsets share the error of HSE06's gap. In our tests on eight chalcogenides of divalent manganese, HSE06 missed the measured gap by 0.3 eV on average, and was about 1 eV too narrow in the one oxide.", "The remaining notes are on the crystal's structure and ground state.", "Without a U, the gap in r²SCAN+rVV10 of a compound with moments on an open d shell can be several times too narrow.", "r²SCAN+rVV10 can choose the wrong magnetic order, or give one to a crystal that really has none."], "caution": "Some of these results are doubtful; see the notes after them.", "values": {"refractive_index_at_long_wavelengths": 1.98, "electronic_permittivity": 3.91, "refractive_index_at_589_nm": 2.04, "refractive_index_at_589_nm_by_polarisation": {"along a": 2.13, "along b": 2.02, "along c": 1.99}, "birefringence_at_long_wavelengths": 0.124, "birefringence_at_589_nm": 0.14, "abbe_number": 20, "onset_of_direct_absorption_at_1_per_μm_eV": 3.32, "onset_above_band_gap_eV": 0.21, "onset_of_direct_absorption_at_10_per_μm_eV": 4.18, "direct_absorption_at_589_nm_per_μm": 0, "efficiency_of_an_ideal_solar_cell_0.5_μm_thick_by_direct_absorption_percent": 2.0}, "structure": {"origin_choice": 2, "cell": {"a": 5.852, "b": 13.163, "c": 23.61}, "sites": [["Rb", "16g", 0.125, 0.125, 0.3034], ["Mn", "8a", 0.125, 0.125, 0.125], ["Ge", "8b", 0.125, 0.125, 0.625], ["S", "32h", 0.1022, 0.2772, 0.8227]], "relaxed_in": "r²SCAN+rVV10", "starting_structure": "a calculated one from the Alexandria database"}, "ground_state": {"method": "r²SCAN+rVV10", "program": "dft", "energy_above_hull_meV_per_atom": 48, "magnetic_order": "antiferromagnetic"}, "notes_on_the_results": {"notes": ["Every transition is moved up by 0.99 eV, which makes the least direct gap 3.17 eV, as in HSE06. The band gap in HSE06 is 3.12 eV, and without phonons nothing is absorbed between the two.", "The transition across r²SCAN+rVV10's least direct gap is weak: its Kane energy 2|p|²/m is 0.18 eV, as a mean over polarisations (0.00 along a, 0.01 along b and 0.52 along c). The first transition at that point whose mean Kane energy is 1 eV or more lies 1.85 eV higher.", "Some polarisation reaches 1 per μm at 3.22 eV, and at 3.93 eV all of them do, a spread of 0.72 eV. By axis, it is first reached at 3.93 eV along a, 3.33 eV along b and 3.22 eV along c. In between, the strongest absorption falls back to 1.6 per μm, at 3.92 eV.", "Up to 10 eV, the mean ε₂, smoothed by 0.1 eV, has 5 peaks, of which the lowest in energy and the most prominent are 0.32 at 3.6 eV, 3.2 at 5.1 eV, 6.6 at 7.5 eV and 6.7 at 8.2 eV.", "Sunlight (AM1.5G) offers 1.3 mA/cm² above the band gap of 3.12 eV, of which a film 500 nm thick on a mirror, with no reflection at its front, absorbs 0.8 by direct transitions. With only the radiative loss of a perfect absorber with that gap, a film's efficiency would be 2.0%.", "The order of its spins splits polarisations that the given structure makes alike, so the spread of the onsets is unsure, and the birefringence may owe something to that order."]}, "run_times": {"this_property": ["HSE06 single point with band energies (32 atoms, 6 k-points, bands at 9 k-points, spin-polarised): 2.4 min on 32 vCPUs (Intel Xeon).", "r²SCAN+rVV10 single point with independent-particle optics (32 atoms, 60 k-points, 322 bands, k·p interpolation between the k-points, spin-polarised): 7.6 min on 16 vCPUs (Intel Xeon).", "r²SCAN+rVV10 single point with independent-particle optics (32 atoms, 60 k-points, 1 k-point for the optics, 79 empty bands, spin-polarised): 3.0 min on 16 vCPUs (Intel Xeon).", "Together these used 4.1 vCPU-hours."]}}